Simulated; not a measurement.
{"property": "core-level binding energies and their shifts (XPS)", "surface": "bare NiSi(010), in the setting Pnma, whose b is the shortest axis", "species": "The face's own top atoms, with nothing added.", "structure_from": "r²SCAN+rVV10 in our DFT code relaxed it.", "series": ["Core levels of bare silicides and aluminides, changing the compound"], "slab": "The slab was cut from the bulk crystal, with 5 atomic layers. The lowest 2 are held at the bulk's places. Here its cell has 40 Ni and 40 Si in all, on 1.13 nm². This five-layer slab takes a (1×2) distortion of up to 0.5 Å, which is calculated and not a measured one, and an adsorbate can change it. The clean face is metastable, as a rearranged form of a slab of 80 atoms lies about 0.1 eV lower in r²SCAN+rVV10.", "definition": "A binding energy is the energy that takes one electron out of that atom's core shell, with the other electrons relaxed and the nuclei held, as in the main line of an X-ray photoelectron spectrum (XPS). It counts from the Fermi level. For a shift from a gas, the clean face's work function is added. A shift is this line less the other, so that a positive one is a higher binding energy. Its initial-state part is the change in the depth of the shell's Kohn–Sham level without a hole, and its final-state part is the rest, which is negative where the hole is better screened. Satellites, multiplets and vibrations are left out.", "method": "Plane-wave PAW DFT in VASP 6.6.1, in r²SCAN, RPBE and PBEsol, all on that one structure, with a cutoff of 450 eV, real-space projectors, Gaussian smearing of 0.15 eV, a shifted 3×3 mesh, and the Coulomb kernel cut off across the vacuum. The PAW files are Ni and Si_GW. Each energy is the difference of two self-consistent total energies, with and without the hole (ΔSCF). The hole is spherical and has no spin, and the rest of the core is frozen. The runs have no spin. The electron goes to the Fermi level. Our own classical correction, for a charge and its mirror image with the calculated dipole, takes out the repulsion of the hole's periodic images. Charges are Bader's, from critic2, and count the hole's own. They're only a rough guide to a shift, since a hole makes its atom's basin swell, and the border between two atoms of one element moves easily. A bond here is a distance within about 0.4 Å of the sum of two covalent radii.", "scale": "The calculation gives only differences, so each functional is made to match one measured line of each element, which no shift depends on: Si 2p3/2 at 107.1 eV in SiH4 gas (our estimate from the 107.3 eV that Ozaki et al., 2016 give for Si 2p, which we take for the doublet's centre); Ni 2p3/2 at 852.8 eV from the Fermi level in NiAl (as given by Hsu et al., 1988).", "known_errors": "Our lab check was on faces of metals, clean and with atoms or small molecules. r²SCAN missed 19 measured shifts of the substrate's own top atoms by 0.07 eV on average, or 20% of their mean size (RPBE by 0.06 eV and PBEsol by 0.06 eV), and by 0.1 at most, and had the right sign in 15 of the 15 of 0.2 eV or more. It missed 34 binding energies by 0.20 eV on average, or 0.05% (RPBE by 0.26 eV and PBEsol by 0.27 eV), and by 0.7 at most. In a change of those from one species or surface to another it missed by 0.29 eV, or 23% of the changes' mean size. That met our own marks. It had no case like this one, with such a species on this sort of substrate, so these values' errors may be larger. The scale of Ni is set in a metallic crystal, and carries over to other materials less well. On such scales r²SCAN's binding energies of gases were off from measurements by -0.1 to +0.1 eV for Sn, -1.2 to -0.3 eV for Ti, -1.1 to -0.3 eV for Cr, +0.3 to +0.4 eV for Fe and +0.2 to +0.9 eV for Co (at most 0.3%), and no other element was tested. A distance between such a line and another element's has that error too, and shifts between like compounds should be surer. On the molecules by which we chose the PAW files, r²SCAN's shifts differed on average from those of all-electron PySCF, whose whole core relaxes, by 0.18 eV for Si (7%; 6 molecules; 0.11 eV in the final-state part alone) and 0.08 eV for Ni (8%; 3 molecules; 0.23 eV in the final-state part alone). In tests on Al, Cu or Ru, a line moved by 0.02 eV on average and 0.07 at most with the holes twice as far apart, at the same coverage (6 holes, in PBEsol); by 0.01 eV on average and 0.02 at most with a finer k-mesh (6 holes, in PBEsol); by 0.04 eV on average and 0.14 at most with a cutoff of 600 eV and exact projectors (6 holes, in r²SCAN). At the top of a tall species the holes' distance moved one by 0.11 eV. No thicker slab of a metal was tested. A line also depends on its structure: bonds 0.02 Å shorter moved one molecule's Hf 4f by 0.22 eV.", "substrate": {"about": "Its own lines are of a hole in a supercell of 96 atoms of the bulk crystal, at the slab's calculated lattice. The scales' crystals have lattices of their own, so even a pure metal's line can differ a little from the one that sets its scale.", "binding_energy_eV": {"Ni 2p3/2": {"r²SCAN": 853.74, "RPBE": 853.68, "PBEsol": 853.66}, "Si 2p3/2": {"r²SCAN": 99.57, "RPBE": 99.68, "PBEsol": 99.77}}, "clean_face's_work_function_eV": {"r²SCAN": 4.72, "RPBE": 4.54, "PBEsol": 4.73}}, "lines": [{"line": "Si 2p3/2", "atom": "Si1", "which_is": "Si bonded to 4 Ni and Si", "atoms_like_it_with_itself": 4, "bond_lengths_ang": {"Ni": [2.22, 2.34, 2.36, 2.36], "Si": [2.46]}, "height_over_the_clean_face's_outermost_heavy_atom_ang": 0.0, "binding_energy_eV": {"r²SCAN": 98.99, "RPBE": 99.1, "PBEsol": 99.27}, "shifts": [{"from": "the substrate's own line", "eV": {"r²SCAN": -0.58, "RPBE": -0.57, "PBEsol": -0.49}, "initial-state_part_in_r²SCAN_eV": -0.18, "final-state_part_in_r²SCAN_eV": -0.4}], "in_r²SCAN": {"bader_charge_without_and_with_the_hole_e": [0.31, -0.45], "correction_for_the_hole's_images_already_included_eV": 0.0}}, {"line": "Ni 2p3/2", "atom": "Ni2", "which_is": "Ni bonded to 4 Si", "atoms_like_it_with_itself": 4, "bond_lengths_ang": {"Si": [2.19, 2.22, 2.25, 2.33]}, "height_over_the_clean_face's_outermost_heavy_atom_ang": 0.0, "binding_energy_eV": {"r²SCAN": 852.9, "RPBE": 852.87, "PBEsol": 852.86}, "shifts": [{"from": "the substrate's own line", "eV": {"r²SCAN": -0.84, "RPBE": -0.81, "PBEsol": -0.81}, "initial-state_part_in_r²SCAN_eV": -0.91, "final-state_part_in_r²SCAN_eV": 0.07}], "in_r²SCAN": {"bader_charge_without_and_with_the_hole_e": [-0.56, -0.13], "correction_for_the_hole's_images_already_included_eV": 0.0}}, {"line": "Si 2p3/2", "atom": "Si3", "which_is": "Si bonded to 5 Ni", "atoms_like_it_with_itself": 4, "bond_lengths_ang": {"Ni": [2.3, 2.33, 2.33, 2.58, 2.62]}, "height_over_the_clean_face's_outermost_heavy_atom_ang": 0.0, "binding_energy_eV": {"r²SCAN": 99.49, "RPBE": 99.56, "PBEsol": 99.7}, "shifts": [{"from": "the substrate's own line", "eV": {"r²SCAN": -0.08, "RPBE": -0.11, "PBEsol": -0.07}, "initial-state_part_in_r²SCAN_eV": 0.09, "final-state_part_in_r²SCAN_eV": -0.17}], "in_r²SCAN": {"bader_charge_without_and_with_the_hole_e": [0.32, -0.37], "correction_for_the_hole's_images_already_included_eV": 0.0}}, {"line": "Ni 2p3/2", "atom": "Ni4", "which_is": "Ni bonded to 5 Si", "atoms_like_it_with_itself": 4, "bond_lengths_ang": {"Si": [2.27, 2.33, 2.34, 2.35, 2.62]}, "height_over_the_clean_face's_outermost_heavy_atom_ang": -0.1, "binding_energy_eV": {"r²SCAN": 852.82, "RPBE": 852.8, "PBEsol": 852.8}, "shifts": [{"from": "the substrate's own line", "eV": {"r²SCAN": -0.92, "RPBE": -0.88, "PBEsol": -0.87}, "initial-state_part_in_r²SCAN_eV": -0.83, "final-state_part_in_r²SCAN_eV": -0.09}], "in_r²SCAN": {"bader_charge_without_and_with_the_hole_e": [-0.31, 0.03], "correction_for_the_hole's_images_already_included_eV": 0.0}}, {"line": "Ni 2p3/2", "atom": "Ni5", "which_is": "Ni bonded to 6 Si", "atoms_like_it_with_itself": 4, "bond_lengths_ang": {"Si": [2.3, 2.32, 2.36, 2.36, 2.41, 2.5]}, "height_over_the_clean_face's_outermost_heavy_atom_ang": -1.4, "binding_energy_eV": {"r²SCAN": 853.49, "RPBE": 853.43, "PBEsol": 853.43}, "shifts": [{"from": "the substrate's own line", "eV": {"r²SCAN": -0.25, "RPBE": -0.24, "PBEsol": -0.24}, "initial-state_part_in_r²SCAN_eV": -0.17, "final-state_part_in_r²SCAN_eV": -0.08}], "in_r²SCAN": {"bader_charge_without_and_with_the_hole_e": [-0.48, -0.09], "correction_for_the_hole's_images_already_included_eV": 0.0}}, {"line": "Si 2p3/2", "atom": "Si6", "which_is": "Si bonded to 6 Ni and Si", "atoms_like_it_with_itself": 8, "bond_lengths_ang": {"Ni": [2.19, 2.25, 2.27, 2.28, 2.31, 2.35], "Si": [2.57]}, "height_over_the_clean_face's_outermost_heavy_atom_ang": -1.7, "binding_energy_eV": {"r²SCAN": 99.35, "RPBE": 99.46, "PBEsol": 99.53}, "shifts": [{"from": "the substrate's own line", "eV": {"r²SCAN": -0.21, "RPBE": -0.22, "PBEsol": -0.23}, "initial-state_part_in_r²SCAN_eV": -0.29, "final-state_part_in_r²SCAN_eV": 0.08}], "in_r²SCAN": {"bader_charge_without_and_with_the_hole_e": [0.82, -0.22], "range_of_the_like_atoms'_initial-state_shifts_from_this_one_eV": [0.0, 0.1], "correction_for_the_hole's_images_already_included_eV": 0.0}}, {"line": "Ni 2p3/2", "atom": "Ni7", "which_is": "Ni bonded to 6 Si", "atoms_like_it_with_itself": 4, "bond_lengths_ang": {"Si": [2.22, 2.25, 2.28, 2.28, 2.3, 2.58]}, "height_over_the_clean_face's_outermost_heavy_atom_ang": -2.0, "binding_energy_eV": {"r²SCAN": 853.55, "RPBE": 853.51, "PBEsol": 853.5}, "shifts": [{"from": "the substrate's own line", "eV": {"r²SCAN": -0.19, "RPBE": -0.17, "PBEsol": -0.17}, "initial-state_part_in_r²SCAN_eV": -0.24, "final-state_part_in_r²SCAN_eV": 0.05}], "in_r²SCAN": {"bader_charge_without_and_with_the_hole_e": [-0.71, -0.23], "correction_for_the_hole's_images_already_included_eV": 0.0}}], "agreement_of_the_functionals": {"shifts_whose_sign_they_agree_on": 6, "shifts_whose_sign_they_disagree_on": 0, "other_shifts_within_0.1_eV_of_zero_in_one_or_more": 1, "their_mean_span": "0.04 eV, or 8% of the shifts' mean size"}, "structure": {"about": "In Å, with z along the outward normal. The atoms with lines are numbered, and the slab's nearest atoms follow.", "cell_ang": [[10.179, 0.0, 0.0], [0.0, 11.095, 0.0], [0.0, 0.0, 17.0]], "atoms": ["Si1 0.00 0.00 0.00", "Ni2 0.84 -6.90 -0.01", "Si3 0.14 -4.68 -0.03", "Ni4 0.88 -2.17 -0.10", "Ni5 -1.59 1.10 -1.37", "Si6 -3.25 -5.94 -1.71", "Ni7 -1.54 -4.49 -1.98", "Si 1.84 -5.94 -1.71", "Ni -4.25 -6.90 -0.01", "Si -2.49 -3.08 -3.42", "Ni -1.70 -1.42 -0.01", "Si 2.54 -8.33 0.00", "Si -0.64 -7.78 -1.46", "Si -0.70 -2.38 -1.71", "Ni -1.66 -6.16 -0.10", "Si 0.05 -5.24 -3.42", "Ni -4.09 -3.83 -1.98", "Ni 1.00 -3.83 -1.98", "Si -3.18 -0.55 -1.46", "Si -2.41 -3.65 -0.03", "Ni -4.19 -7.37 -3.25", "Si -2.51 2.20 -3.19", "Si 2.68 -3.65 -0.03", "Ni -1.65 -6.69 -3.26", "Si 1.90 -0.55 -1.46", "Ni 0.96 1.67 -1.37", "Si -2.54 2.77 0.00", "Si 0.04 0.57 -3.19", "Si -5.04 -5.24 -3.42", "Ni -4.13 1.67 -1.37", "Ni 3.38 -1.42 -0.01"]}, "run_times": ["the ground state of a slab in VASP, in PBEsol and then RPBE and then r²SCAN (80 atoms): 1,523 s on 16 vCPUs (AMD EPYC).", "a core hole of a slab in VASP, in PBEsol and then RPBE and then r²SCAN, 7 runs (80 atoms): 730 to 1,699 s each on 16 vCPUs (AMD EPYC, Intel Xeon).", "the ground state of a crystal in VASP, in PBEsol and then RPBE and then r²SCAN (96 atoms): 2,330 s on 16 vCPUs (AMD EPYC).", "a core hole of a crystal in VASP, in PBEsol and then RPBE and then r²SCAN, 2 runs (96 atoms): 2,516 to 3,933 s each on 16 vCPUs (AMD EPYC, Intel Xeon)."]}